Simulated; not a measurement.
{"formula": "Ca2TiO4", "space_group": "Fddd", "property": "surface energy and band edges", "of": {"face": "(0 1 0)", "termination": "2 O, with Ca at 0.55 Å beneath it as cut"}, "method": {"name": "r²SCAN on a slab, with HSE06 for the band edges that are marked so", "program": "dft", "known_error": "In our tests on ten faces, ionisation energies were on average 0.4 eV off in HSE06 and 0.8 in r²SCAN, and up to 1.1 and 1.7 too low (MgO), and seven faces' affinities 0.3 and 0.4 eV off on average, and up to 0.9 and 1.2; the surface energy is untested."}, "notes": ["The band edges are the crystal's own, and leave out the face's states in the gap.", "The cut parts a slightly buckled plane of atoms, and a face that ends in the whole plane can have very different values.", "The cut breaks 20.4 Ca–O (2.44 to 2.46 Å) bonds per nm², for the two new faces together.", "The slab is bare and stoichiometric. A learned potential (PET-OMat) chose its cut and starting positions, from which r²SCAN relaxed it, with its middle held. A reconstruction may have been missed.", "The remaining notes are on the crystal's structure and ground state.", "In a wide-gap oxide of Ti, V, Nb, Ta, Mo or W, the gap in r²SCAN is typically 0 to 15% below the measured edge of absorption, by our tests."], "caution": "Some of these results are doubtful; see the notes after them.", "values": {"surface_energy_J_per_m2": 0.94, "ionisation_energy_eV": 6.95, "electron_affinity_eV": 2.74, "ionisation_energy_hse06_eV": 7.7, "electron_affinity_hse06_eV": 2.43, "gap_at_face_eV": 3.57, "filled_surface_states_above_valence_top_eV": 0.63, "tensile_surface_stress_averaged_over_directions_N_per_m": -0.3, "outer_atoms_move_out_from_slab_middle_A": {"O": {"least": -0.45, "greatest": -0.07}}}, "structure": {"origin_choice": 2, "cell": {"a": 6.374, "b": 10.242, "c": 12.304}, "sites": [["Ca", "16f", 0.125, 0.4365, 0.125], ["Ti", "8a", 0.125, 0.125, 0.125], ["O", "32h", 0.0361, 0.2596, 0.4498]], "relaxed_in": "r²SCAN", "starting_structure": "a calculated one from the Alexandria database", "slab": {"atoms": 42, "thickness_A": 15.4, "surface_cell": {"a": 6.37, "b": 6.93, "gamma": 117.4}}}, "ground_state": {"method": "r²SCAN", "program": "dft", "energy_above_hull_meV_per_atom": 47, "magnetic_order": "none"}, "notes_on_the_results": {"notes": ["Relaxing moves O atoms by up to 1.5 Å, so the values are of a face that has rearranged, and may no longer end as it was cut.", "The remaining notes are on the crystal's structure and ground state.", "The crystal lies 47 meV per atom above another structure of this formula, one built by analogy with a form of Ca₂GeO₄, in space group Pnma."]}, "run_times": {"this_property": ["The learned potential PET-OMat, first guess at the structure, which DFT may not use (14 atoms): 12 s on 4 vCPUs (AMD EPYC).", "The learned potential PET-OMat, screening and relaxations of candidate slabs, 3 runs (at most 128 atoms): from 71 s (1 face) to 11 min (13 faces) on 16 vCPUs (AMD EPYC), summing to 15 min.", "r²SCAN relaxation in a fixed cell, 6 runs (9 k-points, cell with vacuum): from 10 s (28 atoms, 5 steps) to 22 s (70 atoms, 5 steps) on 16 vCPUs (AMD EPYC), summing to 89 s.", "r²SCAN single point, 5 runs (cell with vacuum): from 8 s (28 atoms, 12 k-points) to 55 s (70 atoms, 12 k-points) on 16 vCPUs, summing to 1.9 min.", "r²SCAN single point, 7 runs: from 12 s (14 atoms, 4×4×4 k-mesh) to 44 s (28 atoms, 16 k-points, cell with vacuum) on 4 vCPUs (Intel Xeon), summing to 2.7 min.", "r²SCAN single point with band energies, 3 runs (bands at 20 k-points, cell with vacuum): from 32 s (42 atoms, 12 k-points) to 1.8 min (42 atoms, 16 k-points) on 16 vCPUs (Intel Xeon), summing to 3.2 min.", "r²SCAN single point with band energies, 2 runs (14 atoms, bands at 1 k-point): 7 s (3×3×3 k-mesh) and 8 s (32 k-points) on 4 vCPUs (Intel Xeon).", "HSE06 single point with band energies (14 atoms, 3×3×3 k-mesh, bands at 2 k-points): 7 s on 16 vCPUs (AMD EPYC).", "HSE06 single point, 3 runs (4 k-points, cell with vacuum): from 9 s (28 atoms) to 68 s (42 atoms) on 16 vCPUs, summing to 95 s.", "Together these used 6.5 vCPU-hours.", "These runs were for 3 cuts of its faces together."]}}